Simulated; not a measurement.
{"formula": "ThRu3Si2", "space_group": "P6/mmm", "property": "Bader charges", "method": {"name": "r²SCAN, with Bader's analysis of the density", "program": "our DFT code", "known_error": "In our tests on over 100 crystals, our DFT code's and VASP's mean charges of an element differed by 0.01 e in the median, and by about 0.3 e at most, in perchlorates, where our DFT code's match a calculation with all the electrons."}, "notes": ["A Bader charge is not an oxidation state: in a salt it's usually smaller, and in an alloy it also counts how the atoms share the space.", "Our own script averages the atoms' charges, and gives any maximum of the density on a bond between two like atoms of a non-metal or metalloid to those atoms.", "Electrons between the atoms, as in an electride, count as an atom's unless the density has a maximum there.", "The values leave out spin–orbit coupling."], "values": {"mean_charges_e": {"Th": 1.85, "Ru": -0.88, "Si": 0.39}, "mean_basin_volumes_Å3": {"Th": 21.1, "Ru": 17.9, "Si": 11.6}}, "structure": {"cell": {"a": 5.635, "c": 3.57}, "sites": [["Th", "1a", 0, 0, 0], ["Ru", "3g", 0.5, 0, 0.5], ["Si", "2c", "1/3", "2/3", 0]], "relaxed_in": "r²SCAN", "starting_structure": "a calculated one from the Materials Project"}, "ground_state": {"method": "r²SCAN", "program": "our DFT code", "energy_above_hull_meV_per_atom": 56, "magnetic_order": "none"}, "run_times": {"this_property": ["Our DFT code, r²SCAN single point with Bader charges (6 atoms, 1,134 k-points): 20 s on 4 vCPUs (AMD EPYC)."]}}